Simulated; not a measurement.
{"formula": "NaBiO3", "space_group": "R-3", "property": "electric field gradients and quadrupole couplings", "method": {"name": "r²SCAN", "program": "dft", "known_error": "In our tests on 74 crystals, 83 quadrupole couplings of various elements lay typically 10% from the measured ones, and within 25% four times in five, though small ones can be far off."}, "notes": ["The gradients are for atoms at rest. Vzz is the tensor's principal value of largest size. A coupling is the size of eQVzz/h, for the isotope's tabulated quadrupole moment Q (Stone, IAEA, INDC(NDS)-0833, 2021, and for Bi arXiv:2503.19488). The gradients are calculated with harder PAW data than usual, which can change the gradients at elements other than Bi by about a tenth.", "Spin–orbit coupling is left out, which can move the gradients at and beside Bi. In our tests it moved some heavy elements' by next to nothing, and Bi's in Bi₂Se₃ by over half.", "The remaining notes are on the crystal's structure and ground state.", "The gap in r²SCAN is typically 20 to 30% too narrow, by our tests."], "caution": "Some of these results are doubtful; see the notes after them.", "structure": {"cell": {"a": 5.586, "c": 15.893}, "sites": [["Na", "6c", 0, 0, 0.1388], ["Bi", "6c", 0, 0, 0.3433], ["O", "18f", 0.0169, 0.3869, 0.9254]], "relaxed_in": "r²SCAN", "starting_structure": "a measured one from the Crystallography Open Database"}, "values": {"sites": {"Na": {"Vzz_1e21_V_per_m2": 0.29, "asymmetry": 0.0, "isotope": "23Na", "quadrupole_coupling_size_MHz": 0.725, "highest_NQR_line_MHz": 0.363}, "Bi": {"Vzz_1e21_V_per_m2": 10.4, "asymmetry": 0.0, "Vzz_axis": "along c", "isotope": "209Bi", "quadrupole_coupling_size_MHz": 106, "highest_NQR_line_MHz": 17.7}, "O": {"Vzz_1e21_V_per_m2": -10.3, "asymmetry": 0.88, "isotope": "17O", "quadrupole_coupling_size_MHz": 6.37, "highest_NQR_line_MHz": 1.72}}}, "ground_state": {"method": "r²SCAN", "program": "dft", "energy_above_hull_meV_per_atom": 0, "magnetic_order": "none"}, "notes_on_the_results": {"notes": ["By Löwdin's projections, Bi's p orbital along the axis of Vzz holds 0.56 electrons, and the two across it 0.57 each on average. These counts move charge from anions to cations, so they compare only between sites with like neighbours, and to about 0.03 electron. In our tests an imbalance of under 0.2 electron followed the gradient poorly.", "Where the asymmetry is near 1, Vzz's sign and axis say little."]}, "run_times": {"this_property": ["r²SCAN single point with electric field gradients (10 atoms, 320 k-points, 800 eV cutoff): 15 s on 4 vCPUs (AMD EPYC).", "r²SCAN single point (10 atoms, 320 k-points): 6 s on 4 vCPUs (AMD EPYC).", "Together these used 84 vCPU-seconds."]}}